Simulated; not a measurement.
{"formula": "BaCeAg2Br8", "space_group": "P-1", "property": "Bader charges", "method": {"name": "r²SCAN+rVV10, with Bader's analysis of the density", "program": "our DFT code", "known_error": "In our tests on over 100 crystals, our DFT code's and VASP's mean charges of an element differed by 0.01 e in the median, and by about 0.3 e at most, in perchlorates, where our DFT code's match a calculation with all the electrons."}, "notes": ["Sites are numbered by element in the order of the structure's list, and are given only where an element's atoms differ by 0.05 e or more.", "A Bader charge is not an oxidation state: in a salt it's usually smaller, and in an alloy it also counts how the atoms share the space.", "Our own script averages the atoms' charges, and gives any maximum of the density on a bond between two like atoms of a non-metal or metalloid to those atoms.", "The remaining notes are on the crystal's structure and ground state.", "r²SCAN leaves the 4f electron of trivalent Ce at the Fermi level, which can make an insulator a metal. A partly filled 4f shell has several states in r²SCAN, and a calculation can end in one that is up to 0.1 eV per atom above the lowest.", "r²SCAN+rVV10 puts Cu's and Ag's filled d levels too high, so such a compound's gap is typically 1 to 2 eV too narrow, and can close."], "caution": "The crystal's structure or ground state is in some doubt; see the notes after the results.", "structure": {"cell": {"a": 6.572, "b": 6.95, "c": 9.387, "alpha": 111.45, "beta": 90.89, "gamma": 100.55}, "sites": [["Ag", "2i", 0.5235, 0.7175, 0.1961], ["Ba", "1a", 0, 0, 0], ["Ce", "1b", 0, 0, 0.5], ["Br", "2i", 0.0765, 0.7142, 0.2075], ["Br", "2i", 0.1317, 0.7701, 0.6582], ["Br", "2i", 0.3891, 0.2461, 0.5233], ["Br", "2i", 0.4631, 0.2711, 0.0777]], "relaxed_in": "r²SCAN+rVV10", "starting_structure": "a calculated one from the Alexandria database"}, "values": {"mean_charges_e": {"Ag": 0.5, "Ba": 1.59, "Ce": 2.04, "Br": -0.58}, "charges_of_unlike_sites_e": {"Br1": -0.63, "Br2": -0.6, "Br3": -0.49, "Br4": -0.6}, "mean_basin_volumes_Å3": {"Ag": 22.5, "Ba": 28.9, "Ce": 18.7, "Br": 37.1}}, "ground_state": {"method": "r²SCAN+rVV10", "program": "our DFT code", "energy_above_hull_meV_per_atom": 67, "magnetic_order": "none"}, "notes_on_the_results": {"notes": ["The remaining notes are on the crystal's structure and ground state.", "Its Ce comes out tetravalent, with no moment, which is doubtful in a compound without N, O, F or Cl: in our tests Ce was trivalent in all 30 such compounds that had a gap and a measured structure, though most of their formulas ask for that. So the real crystal, if it exists, may have moments on Ce, and then a narrower gap or none, whatever the method's usual error."]}, "run_times": {"this_property": ["Our DFT code, r²SCAN+rVV10 single point with Bader charges (12 atoms, 120 k-points): 16 s on 16 vCPUs (AMD EPYC)."]}}